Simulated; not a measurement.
{"formula": "Li8Pr7Ge10", "space_group": "Cmmm", "property": "optical response and colour of a metal", "method": {"name": "r²SCAN", "program": "our DFT code", "known_error": "In our tests on 21 metals, its reflectance near 633 nm missed the measured one by 4 percentage points in the median, but by 19 to 28 in copper, TiN and AuAl₂, and in an earlier test by 38 in VN."}, "notes": ["The spectrum is that of independent particles, without local fields or spin–orbit coupling. The free electrons' damping isn't calculated, but taken as 0.1 eV. The transitions between bands are smeared by 0.1 eV, and their lifetimes, which would smooth peaks and dips, are left out.", "A reflectance is a flat surface's at normal incidence, and the colour is that of its mirror reflection in daylight. They and ε are means over polarisations. The film is free-standing and has that mean ε, and the sunlight is AM1.5G. The sphere is far smaller than the wavelength, and a value for a range is a mean over photon energy.", "The 4f electrons of Pr are held in the core, so every transition from or to them is missing.", "The lowest plasmon is taken as the first energy at which ε₁ rises through zero with an ε₂ under 2, or under 5 if that zero is sharp. The strongest peak of energy loss can lie far higher. Over 8 eV ε₁ often grazes zero, so the plasmon can be many eV wide, and another zero could have counted. Its energy hasn't been tested against measurement.", "The remaining notes are on the crystal's structure and ground state.", "Pr is calculated as trivalent, with its 4f electrons held in the core, so their moment and levels are left out. Its PAW file is pslibrary's, regenerated with an added f projector that was set by agreement with VASP."], "values": {"unscreened_plasma_energy_of_free_electrons_eV": 1.93, "least_unscreened_plasma_energy_over_polarisations_eV": 1.15, "polarisation_of_plasmon_and_onset": "along c", "lowest_plasmon_eV": 14.18, "interband_onset_eV": null, "reflectance_percent": {"450 nm": 46, "550 nm": 47, "633 nm": 47, "650 nm": 47}, "permittivity_at_633_nm": {"ε1": 8.3, "ε2": 18}, "interband_ε2": {"0.5 eV": 41, "0.75 eV": 21, "1 eV": 17, "1.25 eV": 15, "1.5 eV": 15, "2 eV": 17, "3 eV": 14, "5 eV": 9.3}, "colour_CIELAB": {"L*": 74, "a*": 0, "b*": 1, "C*": 1}, "sunlight_absorbed_by_an_opaque_piece_percent": 53, "daylight_through_a_10_nm_film_percent": 26, "width_of_hyperbolic_range_eV": 0.0, "absorption_of_a_small_sphere_in_water_um2_per_um3": {"400 to 700 nm": 13, "700 to 1350 nm": 5.6}, "mean_interband_ε2_from_800_to_2500_nm": 20}, "structure": {"cell": {"a": 6.934, "b": 33.706, "c": 4.463}, "sites": [["Li", "8p", 0.188, 0.3566, 0], ["Li", "8q", 0.1901, 0.0752, 0.5], ["Pr", "2a", 0, 0, 0], ["Pr", "4i", 0, 0.4421, 0], ["Pr", "4j", 0, 0.1606, 0.5], ["Pr", "4j", 0, 0.2795, 0.5], ["Ge", "4h", 0.3172, 0, 0.5], ["Ge", "4i", 0, 0.0938, 0], ["Ge", "4j", 0, 0.3732, 0.5], ["Ge", "8p", 0.181, 0.2158, 0]], "relaxed_in": "r²SCAN", "starting_structure": "a measured one from the Crystallography Open Database"}, "ground_state": {"method": "r²SCAN", "program": "our DFT code", "energy_above_hull_meV_per_atom": 0, "magnetic_order_without_4f_moments": "none"}, "notes_on_the_results": {"notes": ["The free electrons' plasma energy is 1.93 eV (1.9 along a, 1.1 along b and 2.5 along c). The plasmon is given for light polarised along c, where the crystal conducts best. That polarisation's ε₁ first rises through zero at 1.00 eV, but with an ε₂ of 19 that is too damped to count as a plasmon. The lowest zero that is sharp, or has little loss, is the plasmon at 14.18 eV.", "For light polarised along c, the ε₂ of the transitions between bands is already over 1 at 0.3 eV, the lowest energy that is looked at, so no onset is given. A clear window, in which it stays under 1 just above the plasmon, is looked for only where the plasmon lies under 5 eV.", "At 633 nm, depending on the polarisation, it reflects 46% along a, 50% along b and 44% along c, a contrast of 6 points.", "The absorption of a small sphere of it in water has no strong, clear peak between 0.5 and 5 eV, but rises to 57 μm² per μm³ by 5 eV. The sphere's plasmon needs ε₁ near −3.5 and a small ε₂.", "From 3.13 eV to 4.37 eV, ε₁ is negative for one polarisation and positive for another, and that is the widest of several such stretches. But to count as hyperbolic it has to be larger in size than ε₂ in both, and no such range is 0.05 eV wide. Within that stretch it comes nearest at 3.44 eV, where ε is −3.3 + 15i along a, 0.72 + 13i along b and 2.9 + 12i along c."]}, "run_times": {"this_property": ["Our DFT code, r²SCAN single point with independent-particle optics (25 atoms, 120 k-points, 60-point k-mesh for the optics, 304 bands, k·p interpolation between the k-points): 76 s on 16 vCPUs (AMD EPYC)."]}}